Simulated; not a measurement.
{"material": "TiAl on diamond(001)", "family": "contacts to diamond", "design": {"semiconductor": "diamond", "face": "(001)", "contact": "TiAl", "termination": null}, "name": "TiAl on diamond(001)", "semiconductor": "diamond", "semiconductor_face": "(001)", "contact": "TiAl", "contact_structure": "L1₀", "contact_space_group": "P4/mmm", "spin": "none, so any magnetic order is left out", "terminating_element": null, "segregated_element": null, "method": "Periodic cells of alternating semiconductor and contact, each with two interfaces and its own orientation of the contact, which takes the strain. The learned potential PET-MAD chose each cell's endings and arrangement. Our DFT code then relaxed all but the semiconductor's middle in r²SCAN (PAW, 480 eV). A barrier joins r²SCAN's Fermi level to the bulk's HSE06 band edges through the electrostatic potential in that middle, with spin–orbit coupling in the valence edge. It and the interface energy are means of the cell's two interfaces. The interface energy is against the bulk semiconductor and the strained contact, whose strain energy is the learned potential's, at the chemical potentials given, which are in the middle of any range that is left free, and against the pure element for any added atoms. That with no reservoir has each cell at the potentials that favour it least, of those that the two crystals allow. A relaxation has settled once its forces are under 0.12 eV/Å and the next step promises under 0.03 eV, or once they are under 0.35 eV/Å and two steps have gained under 0.03 eV.", "check_against_measurements": {"summary": "This method failed its comparison with measurements on such contacts. Against published hole barriers of 38 contacts on bare or terminated diamond, it was 0.62 eV off (root mean square), and 0.31 eV too high on average. The difference between two contacts or terminations was 0.66 eV off, which ties with the 0.67 eV of predicting none. Compounds and interface energies are unchecked. That comparison came before terminated faces were made to keep their order, and a rerun of most of those cases was no better. The calculated gap is 5.30 eV, against a measured 5.47 (as quoted by Baumann and Nemanich, Journal of Applied Physics 83, 2072, 1998). So these values are this method's, and aren't known to be a real contact's.", "properties": {}}, "notes": ["with one cell, the barrier is that of the arrangement found, and another search could give a different one", "every interface is clean and at 0 K; the search lets the outer 3 to 4 Å of each crystal mix, which for a reactive metal can take up most or all of the contact, as that may be only 11 Å thick", "the search is short and can miss the lowest arrangement, and the barriers have no image lowering or band bending", "the k-mesh is shifted to leave out the zone's centre, so states at a band's very edge aren't sampled; a negative barrier means that the Fermi level lies in the band, and its size is rough", "VASP supplied the band edges' small steps from the k-mesh to the true extrema, and the spin–orbit shift"], "electron_barrier_eV": 3.73, "hole_barrier_eV": 1.56, "hse06_band_gap_eV": 5.3, "interface_energy_J_per_m2": 2.87, "interface_energy_with_no_reservoir_J_per_m2": 3.33, "values_are": "means over the cells", "cells_without_a_result": 0, "barrier_standard_error_eV": 0.37, "barrier_standard_error_is": "from the difference between a cell's two interfaces", "chemical_potentials_against_the_elements_eV": {"C": 0.0, "Ti": -0.45, "Al": -0.45}, "cells": [{"contact_face": "(001)", "contact_strains_percent": [0.1, 0.1], "area_angstrom2": 31.7, "formula": "C93Al12Ti16", "electron_barrier_eV": 3.73, "hole_barrier_eV": 1.56, "interface_energy_J_per_m2": 2.87, "rough_electron_barriers_at_the_semiconductors_upper_and_lower_faces_from_the_field_in_its_middle_eV": [3.37, 4.1], "k_mesh": [6, 6, 1], "largest_force_eV_per_angstrom": 0.299, "relaxation_settled": true, "thickest_mixed_layer_angstrom": 1.3, "contact_atoms": 28, "contact_atoms_over_3.6_angstrom_from_the_semiconductors": 16, "structure_from_the_learned_potential": {"lattice_angstrom": [[2.518, 5.035, 0.0], [-5.035, 2.518, 0.0], [0.563, 1.752, 31.229]], "species": ["Al", "Al", "Al", "Al", "C", "Ti", "Ti", "Ti", "Ti", "C", "C", "C", "C", "C", "C", "C", "C", "C", "C", "C", "C", "C", "C", "C", "C", "C", "C", "C", "C", "C", "C", "C", "C", "C", "C", "C", "C", "C", "C", "C", "C", "C", "C", "C", "C", "C", "C", "C", "C", "C", "C", "C", "C", "C", "C", "C", "C", "C", "C", "C", "C", "C", "C", "C", "C", "C", "C", "C", "C", "C", "C", "C", "C", "C", "C", "C", "C", "C", "C", "C", "C", "C", "C", "C", "C", "C", "C", "C", "C", "C", "C", "C", "C", "C", "C", "C", "C", "C", "C", "C", "C", "Ti", "Ti", "Ti", "Ti", "Al", "Al", "Al", "Al", "Ti", "Ti", "Ti", "Ti", "Al", "Al", "Al", "Al", "Ti", "Ti", "Ti", "Ti"], "cartesian_positions_angstrom": [[-0.58, 2.07, -11.504], [0.668, 4.515, -11.432], [-3.035, 3.265, -11.376], [-1.842, 5.693, -11.248], [-0.8, 2.155, -9.537], [0.049, 0.217, -9.507], [0.002, 6.185, -9.123], [1.11, 2.792, -9.04], [-1.516, 3.717, -8.377], [1.261, 4.902, -8.005], [-3.73, 2.553, -7.988], [0.046, 5.002, -7.172], [0.001, 0.011, -7.161], [-2.572, 2.476, -7.118], [-2.943, 5.042, -7.065], [0.402, 2.546, -7.028], [0.005, 6.271, -6.262], [0.03, 1.274, -6.256], [-2.551, 6.289, -6.249], [-2.542, 3.775, -6.239], [0.032, 3.777, -6.232], [-1.252, 1.281, -5.361], [-1.266, 6.26, -5.368], [-1.253, 3.782, -5.363], [-3.78, 3.74, -5.311], [1.262, 3.822, -5.298], [-1.262, 2.525, -4.462], [-1.258, 5.033, -4.468], [1.263, 5.062, -4.443], [-3.78, 2.489, -4.453], [1.263, 2.516, -4.446], [0.0, 5.036, -3.561], [-2.518, 2.518, -3.561], [-2.518, 5.036, -3.561], [0.0, 0.0, -3.561], [0.0, 2.518, -3.561], [0.0, 6.294, -2.67], [-2.518, 3.777, -2.67], [-2.518, 6.294, -2.67], [0.0, 1.259, -2.67], [0.0, 3.777, -2.67], [1.259, 3.777, -1.78], [-1.259, 1.259, -1.78], [-1.259, 3.777, -1.78], [-1.259, 6.294, -1.78], [-3.777, 3.777, -1.78], [1.259, 5.036, -0.89], [-1.259, 2.518, -0.89], [-1.259, 5.036, -0.89], [-3.777, 2.518, -0.89], [1.259, 2.518, -0.89], [-2.518, 5.036, 0.0], [0.0, 0.0, 0.0], [0.0, 2.518, 0.0], [0.0, 5.036, 0.0], [-2.518, 2.518, 0.0], [-2.518, 6.294, 0.89], [0.0, 1.259, 0.89], [0.0, 3.777, 0.89], [-2.518, 1.259, 0.89], [-2.518, 3.777, 0.89], [-1.259, 3.777, 1.78], [-1.259, 6.294, 1.78], [-3.777, 3.777, 1.78], [1.259, 3.777, 1.78], [-1.259, 1.259, 1.78], [-1.259, 5.036, 2.67], [-3.777, 2.518, 2.67], [1.259, 2.518, 2.67], [1.259, 5.036, 2.67], [-1.259, 2.518, 2.67], [0.0, 2.518, 3.561], [0.0, 5.036, 3.561], [-2.518, 2.518, 3.561], [-2.518, 5.036, 3.561], [0.0, 0.0, 3.561], [-0.001, 3.775, 4.436], [-2.52, 3.782, 4.45], [-2.518, 6.289, 4.449], [-2.522, 1.269, 4.452], [-0.0, 1.254, 4.453], [1.251, 3.76, 5.326], [-1.254, 3.798, 5.324], [-1.261, 1.258, 5.338], [-1.261, 6.302, 5.364], [-3.777, 3.773, 5.363], [1.261, 4.986, 6.202], [-1.267, 2.573, 6.194], [-3.79, 5.027, 6.226], [-1.251, 5.044, 6.227], [-3.778, 2.521, 6.287], [-2.522, 5.035, 7.145], [-0.033, 2.535, 7.134], [0.028, 5.025, 7.138], [-2.471, 2.558, 7.162], [2.465, 5.002, 7.162], [-0.449, 1.26, 7.957], [-2.065, 1.266, 7.959], [-0.005, 3.78, 8.006], [-2.554, 3.846, 8.025], [-2.48, 6.229, 8.023], [0.941, 2.389, 9.258], [-0.933, 5.179, 9.271], [2.08, 4.848, 9.596], [-2.085, 2.717, 9.603], [-0.008, 3.765, 11.563], [-2.524, 5.021, 11.593], [-3.784, 2.501, 11.683], [-1.276, 1.245, 11.735], [1.889, 4.406, 13.67], [-0.655, 5.618, 13.735], [0.64, 1.9, 13.727], [-1.904, 3.113, 13.671], [-1.26, 1.242, 15.748], [-3.787, 2.506, 15.744], [-0.006, 3.753, 15.763], [-2.532, 5.015, 15.755], [1.903, 4.396, 17.802], [-0.651, 5.648, 17.776], [0.633, 1.872, 17.829], [-1.911, 3.119, 17.8]]}, "structure_relaxed_in_r2scan": {"lattice_angstrom": [[2.518, 5.035, 0.0], [-5.035, 2.518, 0.0], [0.585, 1.779, 31.146]], "species": ["Al", "Al", "Al", "Al", "C", "Ti", "Ti", "Ti", "Ti", "C", "C", "C", "C", "C", "C", "C", "C", "C", "C", "C", "C", "C", "C", "C", "C", "C", "C", "C", "C", "C", "C", "C", "C", "C", "C", "C", "C", "C", "C", "C", "C", "C", "C", "C", "C", "C", "C", "C", "C", "C", "C", "C", "C", "C", "C", "C", "C", "C", "C", "C", "C", "C", "C", "C", "C", "C", "C", "C", "C", "C", "C", "C", "C", "C", "C", "C", "C", "C", "C", "C", "C", "C", "C", "C", "C", "C", "C", "C", "C", "C", "C", "C", "C", "C", "C", "C", "C", "C", "C", "C", "C", "Ti", "Ti", "Ti", "Ti", "Al", "Al", "Al", "Al", "Ti", "Ti", "Ti", "Ti", "Al", "Al", "Al", "Al", "Ti", "Ti", "Ti", "Ti"], "cartesian_positions_angstrom": [[-0.607, 1.993, -11.543], [0.644, 4.47, -11.446], [-3.068, 3.237, -11.424], [-1.867, 5.7, -11.302], [-0.813, 2.186, -9.572], [0.002, 0.232, -9.485], [-0.009, 6.192, -9.132], [1.162, 2.75, -9.072], [-1.461, 3.703, -8.32], [1.25, 4.908, -7.999], [-3.722, 2.541, -8.003], [0.04, 5.007, -7.162], [0.011, 0.015, -7.161], [-2.581, 2.482, -7.106], [-2.942, 5.033, -7.072], [0.394, 2.547, -7.04], [0.011, 6.271, -6.26], [0.034, 1.27, -6.254], [-2.549, 6.288, -6.256], [-2.559, 3.762, -6.223], [0.035, 3.788, -6.224], [-1.25, 1.274, -5.363], [-1.264, 6.263, -5.371], [-1.259, 3.774, -5.363], [-3.789, 3.735, -5.308], [1.269, 3.828, -5.303], [-1.263, 2.523, -4.465], [-1.259, 5.026, -4.466], [1.269, 5.057, -4.438], [-3.782, 2.493, -4.445], [1.259, 2.519, -4.445], [0.0, 5.036, -3.561], [-2.518, 2.518, -3.561], [-2.518, 5.036, -3.561], [0.0, 0.0, -3.561], [0.0, 2.518, -3.561], [0.0, 6.294, -2.67], [-2.518, 3.777, -2.67], [-2.518, 6.294, -2.67], [0.0, 1.259, -2.67], [0.0, 3.777, -2.67], [1.259, 3.777, -1.78], [-1.259, 1.259, -1.78], [-1.259, 3.777, -1.78], [-1.259, 6.294, -1.78], [-3.777, 3.777, -1.78], [1.259, 5.036, -0.89], [-1.259, 2.518, -0.89], [-1.259, 5.036, -0.89], [-3.777, 2.518, -0.89], [1.259, 2.518, -0.89], [-2.518, 5.036, 0.0], [0.0, 0.0, 0.0], [0.0, 2.518, 0.0], [0.0, 5.036, 0.0], [-2.518, 2.518, 0.0], [-2.518, 6.294, 0.89], [0.0, 1.259, 0.89], [0.0, 3.777, 0.89], [-2.518, 1.259, 0.89], [-2.518, 3.777, 0.89], [-1.259, 3.777, 1.78], [-1.259, 6.294, 1.78], [-3.777, 3.777, 1.78], [1.259, 3.777, 1.78], [-1.259, 1.259, 1.78], [-1.259, 5.036, 2.67], [-3.777, 2.518, 2.67], [1.259, 2.518, 2.67], [1.259, 5.036, 2.67], [-1.259, 2.518, 2.67], [0.0, 2.518, 3.561], [0.0, 5.036, 3.561], [-2.518, 2.518, 3.561], [-2.518, 5.036, 3.561], [0.0, 0.0, 3.561], [-0.002, 3.776, 4.441], [-2.518, 3.779, 4.454], [-2.517, 6.292, 4.454], [-2.518, 1.265, 4.456], [0.005, 1.254, 4.459], [1.252, 3.755, 5.33], [-1.253, 3.798, 5.333], [-1.258, 1.258, 5.341], [-1.258, 6.301, 5.362], [-3.773, 3.769, 5.366], [1.263, 4.989, 6.201], [-1.266, 2.563, 6.201], [-3.788, 5.017, 6.233], [-1.246, 5.056, 6.233], [-3.776, 2.516, 6.289], [-2.517, 5.039, 7.136], [-0.036, 2.522, 7.124], [0.034, 5.031, 7.127], [-2.469, 2.55, 7.159], [2.469, 5.003, 7.158], [-0.435, 1.247, 7.958], [-2.081, 1.272, 7.959], [-0.006, 3.778, 8.003], [-2.507, 3.831, 8.024], [-2.522, 6.241, 8.03], [0.922, 2.407, 9.279], [-0.915, 5.163, 9.303], [2.144, 4.849, 9.679], [-2.142, 2.717, 9.688], [-0.016, 3.748, 11.591], [-2.531, 5.006, 11.627], [-3.784, 2.477, 11.777], [-1.287, 1.23, 11.785], [1.882, 4.378, 13.655], [-0.656, 5.594, 13.76], [0.623, 1.896, 13.744], [-1.913, 3.108, 13.656], [-1.27, 1.226, 15.711], [-3.79, 2.491, 15.692], [-0.016, 3.737, 15.734], [-2.538, 5.004, 15.719], [1.905, 4.389, 17.743], [-0.65, 5.629, 17.692], [0.616, 1.852, 17.73], [-1.936, 3.105, 17.741]]}}], "notes_on_the_results": {"notes": ["the search could add or remove atoms at the chemical potentials given, as if from a reservoir, and the interface energy includes what that gained; had the two crystals been their only source, with pure elements left over, the same cells would give 3.33 J/m², or less if those elements reacted in turn"]}, "run_times": ["structure search with the learned potential PET-MAD, 2 runs (121 to 124 atoms): 805 to 806 s each on 16 vCPUs (AMD EPYC).", "r²SCAN relaxation in our DFT code (121 atoms): 99 s on 16 vCPUs (AMD EPYC).", "r²SCAN single point in our DFT code (121 atoms): 309 s on 16 vCPUs (Intel Xeon)."]}